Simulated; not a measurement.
{"formula": "CuMgScS3", "space_group": "P2_1/m", "property": "Bader charges", "method": {"name": "r²SCAN, with Bader's analysis of the density", "program": "our DFT code", "known_error": "In our tests on over 100 crystals, our DFT code's and VASP's mean charges of an element differed by 0.01 e in the median, and by about 0.3 e at most, in perchlorates, where our DFT code's match a calculation with all the electrons."}, "notes": ["Sites are numbered by element in the order of the structure's list, and are given only where an element's atoms differ by 0.05 e or more.", "A Bader charge is not an oxidation state: in a salt it's usually smaller, and in an alloy it also counts how the atoms share the space.", "Our own script averages the atoms' charges, and gives any maximum of the density on a bond between two like atoms of a non-metal or metalloid to those atoms.", "The remaining notes are on the crystal's structure and ground state.", "r²SCAN puts Cu's and Ag's filled d levels too high, so such a compound's gap is typically 0.6 to 1.1 eV too narrow, and can close."], "values": {"mean_charges_e": {"Cu": 0.34, "Mg": 1.72, "Sc": 1.84, "S": -1.3}, "charges_of_unlike_sites_e": {"S1": -1.29, "S2": -1.44, "S3": -1.18}, "mean_basin_volumes_Å3": {"Cu": 11.9, "Mg": 6.3, "Sc": 10.0, "S": 26.4}}, "structure": {"cell": {"a": 7.115, "b": 3.599, "c": 8.578, "beta": 102.02}, "sites": [["Cu", "2e", 0.0931, 0.25, 0.0827], ["Mg", "2e", 0.2163, 0.25, 0.7737], ["Sc", "2e", 0.6811, 0.25, 0.6718], ["S", "2e", 0.0686, 0.25, 0.3416], ["S", "2e", 0.5879, 0.25, 0.3533], ["S", "2e", 0.7326, 0.25, 0.9809]], "relaxed_in": "r²SCAN", "starting_structure": "a calculated one from the Open Quantum Materials Database"}, "ground_state": {"method": "r²SCAN", "program": "our DFT code", "energy_above_hull_meV_per_atom": 109, "magnetic_order": "none"}, "run_times": {"this_property": ["Our DFT code, r²SCAN single point with Bader charges (12 atoms, 168 k-points): 25 s on 4 vCPUs (AMD EPYC)."]}}